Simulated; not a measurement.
{"formula": "PbTa2V2O11", "space_group": "R-3m", "property": "Seebeck coefficient against doping and temperature", "of": {"carriers": "holes"}, "method": {"name": "Boltzmann equation at a constant relaxation time, on HSE06's bands with spin–orbit coupling, as our own script fitted them to its levels and r²SCAN's", "program": "The DFT code and BoltzTraP2 26.3.1", "known_error": "In our only tests with gaps over 1 eV in r²SCAN, on three oxides and TiCoSb, whose gaps reach 2.2 eV, it fell short of all 14 measured coefficients, typically by a third. Our checks add no k-points between the lines that a note describes, so a value can occasionally be off by several times what they show, above all where many bands cross near an edge, as in a supercell."}, "notes": ["Each mass is that of one parabolic band with as many holes and the same conductivity or Seebeck coefficient.", "While one sign of carrier conducts, the coefficient depends on how the relaxation time changes with energy, and not on its length. The second set of values has scattering in proportion to the density of states, which in doped crystals missed measurements by more, nearly always falling short, and sometimes had the wrong sign.", "Doping only moves the Fermi level in the static crystal's bands, which is crude at 10²¹ per cm³. Phonon drag and polarons are left out, and whether the crystal can be so doped or so heated isn't calculated.", "The remaining notes are on the crystal's structure and ground state.", "In our tests on thirteen oxides of pentavalent V, the gap in r²SCAN was from 13% narrower than the measured one to 30% wider, and more often wider.", "With spin–orbit coupling a gap in r²SCAN is usually too narrow, so it needn't be nearer the real one than the gap without."], "caution": "Some of these results are doubtful; see the notes after them.", "values": {"net_doping_per_cm3": [1e+18, 1e+19, 1e+20, 1e+21], "seebeck_coefficient_microvolt_per_K": {"300 K": [622, 424, 232, 114], "600 K": [750, 552, 356, 182], "900 K": [817, 619, 422, 233]}, "seebeck_coefficient_with_scattering_by_density_of_states_microvolt_per_K": {"300 K": [579, 380, 180, 0], "600 K": [661, 463, 266, 83], "900 K": [728, 530, 332, 146]}, "seebeck_coefficient_by_axis_microvolt_per_K": {"a": {"300 K": [619, 421, 229, 108], "600 K": [745, 547, 352, 178], "900 K": [811, 612, 415, 227]}, "c": {"300 K": [888, 689, 483, 192], "600 K": [848, 649, 448, 236], "900 K": [898, 700, 501, 304]}}, "conductivity_over_relaxation_time_1e18_per_ohm_m_s": {"300 K": [0.013, 0.13, 1.2, 9.0], "600 K": [0.0085, 0.085, 0.83, 7.0], "900 K": [0.0063, 0.063, 0.62, 5.7]}, "conductivity_over_relaxation_time_by_axis_1e18_per_ohm_m_s": {"a": {"300 K": [0.019, 0.19, 1.8, 13], "600 K": [0.012, 0.12, 1.2, 9.9], "900 K": [0.0087, 0.087, 0.86, 7.8]}, "c": {"300 K": [0.00046, 0.0047, 0.057, 1.7], "600 K": [0.0012, 0.012, 0.12, 1.4], "900 K": [0.0013, 0.013, 0.13, 1.4]}}, "fermi_level_below_the_valence_band_top_eV": {"300 K": [-0.13, -0.07, 0.0, 0.09], "600 K": [-0.33, -0.21, -0.09, 0.05], "900 K": [-0.56, -0.38, -0.2, -0.01]}, "conductivity_mass_in_electron_masses": {"300 K": [2.2, 2.2, 2.3, 3.1], "600 K": [3.3, 3.3, 3.4, 4.0], "900 K": [4.5, 4.5, 4.5, 5.0]}, "seebeck_mass_in_electron_masses": {"300 K": [2.7, 2.7, 2.7, 4.2], "600 K": [3.6, 3.6, 3.7, 4.1], "900 K": [4.1, 4.1, 4.1, 4.2]}, "highest_power_factor_over_relaxation_time_1e10_W_per_m_K2_s": {"300 K": 12, "600 K": 23, "900 K": 31}, "doping_at_that_power_factor_per_cm3": {"300 K": 1e+21, "600 K": 1e+21, "900 K": 1e+21}, "seebeck_coefficient_at_that_power_factor_microvolt_per_K": {"300 K": 114, "600 K": 182, "900 K": 233}, "gap_of_these_bands_eV": 4.03}, "structure": {"cell": {"a": 5.558, "c": 27.06}, "sites": [["Pb", "3a", 0, 0, 0], ["Ta", "6c", 0, 0, 0.1292], ["V", "6c", 0, 0, 0.3933], ["O", "6c", 0, 0, 0.3331], ["O", "9d", 0.5, 0, 0.5], ["O", "18h", 0.1609, 0.8391, 0.0793]], "relaxed_in": "r²SCAN", "starting_structure": "a calculated one from the Open Quantum Materials Database"}, "ground_state": {"method": "r²SCAN", "program": "dft", "energy_above_hull_meV_per_atom": 12, "magnetic_order": "none"}, "notes_on_the_results": {"notes": ["The bands are r²SCAN's, corrected by a fit to HSE06's own levels at 35 k-points. Near the edges the fit misses a point that is left out of it by about 5 meV, on average.", "The bands have a gap of 4.03 eV, against a gap of 2.99 eV in r²SCAN with spin–orbit coupling.", "Within 0.3 eV of their top, the valence bands have maxima at the zone-boundary point k = (0, 0, 1.5) (one valley), at the zone-boundary point k = (0, 0.5, 1) (3 valleys, 0.10 eV lower), at a point near k = (0.12, 0, 0.87) (one valley, 0.18 eV lower), at Γ (one valley, 0.22 eV lower) and further off at other points. Here k is in the reciprocal axes of the conventional cell. Valleys with a barrier of under 15 meV between them count as one. Where two bands cross, the interpolation can make the crossing look like a valley.", "The sums count the calculated bands' states within 1.2 eV of the band edges, with BoltzTraP2's limit on the Fermi function's argument (fd._FD_XMAX) set to 60. For the second set, our script finds the mean squared velocity at each energy in bins of 0.005 meV, on up to eight randomly shifted k-meshes.", "BoltzTraP2 interpolated the bands from 221 k-points that symmetry leaves distinct, and misses further points near the edges by about 1 meV. The crystal's lattice planes lie up to 9.0 Å apart, so each k-point near a band edge was put on a line of 16 across the zone, at right angles to those planes. As a check, the sums were repeated with lines of half as many, and with a Fourier series that is smoother from one line to the next, each time with other random shifts. That changes the given tables of Seebeck coefficients and conductivities by 4% or less, with a coefficient's size taken as at least 86 μV/K and at most 500.", "The values without an axis are for grains of all orientations side by side. It can conduct under 5% as well along c as it does at best, so the coefficient there is of little use.", "The highest power factor is sought among the dopings of 10¹⁷ to 10²¹ per cm³ that give the coefficient the carriers' own sign, and leave the Fermi level within 0.5 eV of the gap. At 300, 600 and 900 K it is still rising at one of those limits."]}, "run_times": {"this_property": ["r²SCAN+SOC single point with band energies, 3 runs (16 atoms, 32 k-points): from 10 s (bands at 5 k-points) to 25 s (bands at 58 k-points) on 16 vCPUs (AMD EPYC), summing to 52 s.", "Gaussian-process model of a hybrid's correction to the bands, 3 runs: 1 to 2 s each on 4 vCPUs (AMD EPYC), summing to 5 s.", "HSE06+SOC single point with band energies, 3 runs (16 atoms, 25 k-points, light settings): from 1.8 min (bands at 9 k-points) to 2.6 min (bands at 12 k-points) on 16 vCPUs (AMD EPYC), summing to 6.5 min.", "r²SCAN+SOC single point with band energies, 2 runs (16 atoms, 32 k-points): 1.8 min (bands at 80 k-points) and 1.9 min (bands at 81 k-points) on 16 vCPUs (Intel Xeon).", "BoltzTraP2, band interpolation and Boltzmann transport, 3 runs (16 atoms, 16 bands): from 26 s (113 irreducible k-points) to 29 s (221 irreducible k-points) on 4 vCPUs (AMD EPYC), summing to 82 s.", "BoltzTraP2, band interpolation and search for valleys (16 atoms, 16 bands, 66 irreducible k-points): 2 s on 4 vCPUs (AMD EPYC).", "Together these used 3.0 vCPU-hours."]}}